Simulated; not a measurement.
{"material": "amorphous Ge₃₆As₁₆Te₃₁Se₁₇", "nominal_atomic_percent": {"As": 16.0, "Ge": 36.0, "Se": 17.0, "Te": 31.0}, "how_its_cells_were_made": "A learned potential (a NEP) cooled 6 melts of about 100 atoms (starting temperature 1200 K) at 0.7 K/ps, under 0.3 GPa, and another, PET-MAD, annealed them. VASP, in r²SCAN+rVV10 without spin, then relaxed each glass's atoms and volume at 0 K. The melts were cooled under a load, which was chosen to bring six trial glasses near their measured densities. So fast a quench leaves more disorder than a real glass has, and the composition may really crystallise or unmix.", "cell": "Number 3 of 6. One cell's values scatter about the glass's.", "atoms_in_the_cell": {"As": 16, "Ge": 36, "Se": 17, "Te": 31}, "structure": {"method": "A learned potential's quench, last relaxed in r²SCAN+rVV10 by our DFT code.", "cubic_cell_side_angstrom": 14.413, "positions_angstrom": {"As": [[9.68, 11.85, 5.54], [8.07, 6.56, 8.96], [8.54, 14.18, 3.23], [10.15, 6.18, 3.34], [5.0, 9.83, 0.67], [9.55, 8.55, 3.28], [11.23, 13.85, 11.28], [3.48, 11.18, 7.47], [8.21, 11.79, 3.49], [4.83, 6.6, 12.43], [2.04, 8.37, 5.01], [1.53, 8.61, 12.75], [5.11, 3.23, 0.28], [1.92, 1.33, 8.98], [4.0, 5.45, 0.17], [4.03, 9.81, 5.44]], "Ge": [[2.87, 4.1, 6.3], [11.75, 11.04, 12.52], [6.43, 2.09, 9.28], [5.57, 5.42, 8.94], [8.84, 11.73, 9.24], [1.06, 10.9, 11.81], [8.27, 3.92, 11.42], [11.39, 9.39, 1.84], [5.89, 13.51, 6.38], [4.88, 2.6, 2.84], [12.07, 3.41, 2.83], [4.94, 10.55, 11.55], [11.48, 5.78, 7.03], [9.08, 0.64, 11.11], [7.08, 4.48, 1.0], [5.87, 12.78, 3.93], [7.7, 8.4, 10.57], [13.91, 0.62, 0.27], [0.26, 1.04, 3.84], [5.78, 4.89, 4.56], [3.97, 8.82, 13.07], [1.61, 2.49, 12.36], [11.66, 13.65, 2.9], [1.48, 9.85, 8.17], [10.45, 3.23, 0.87], [0.13, 1.37, 7.31], [13.89, 4.74, 8.21], [2.45, 12.84, 5.94], [7.43, 13.28, 10.58], [0.36, 5.46, 1.45], [10.87, 9.71, 4.98], [12.92, 1.26, 10.86], [12.81, 8.06, 0.27], [2.73, 6.63, 6.69], [8.48, 7.83, 6.74], [7.06, 7.46, 12.85]], "Se": [[5.84, 9.55, 9.57], [12.66, 5.7, 0.16], [0.51, 0.02, 10.46], [8.51, 1.97, 12.96], [12.4, 8.64, 12.47], [8.01, 11.01, 7.1], [5.63, 14.24, 9.32], [9.57, 9.88, 10.61], [14.14, 13.51, 2.38], [8.42, 3.11, 2.35], [14.24, 2.86, 1.88], [7.22, 9.15, 0.17], [12.8, 10.2, 3.63], [0.27, 9.41, 6.19], [8.82, 2.04, 9.19], [13.46, 2.8, 12.56], [5.96, 3.47, 7.42]], "Te": [[13.98, 10.71, 9.68], [8.79, 5.63, 13.71], [2.89, 0.73, 2.56], [10.96, 0.6, 0.62], [7.79, 0.77, 5.6], [5.37, 6.94, 6.41], [6.68, 6.66, 2.64], [10.44, 5.72, 9.63], [1.75, 3.88, 9.56], [14.02, 12.24, 13.45], [11.17, 8.49, 7.3], [12.38, 2.4, 8.52], [10.39, 11.3, 0.44], [3.69, 0.71, 5.93], [2.5, 0.58, 14.2], [14.29, 13.41, 6.16], [3.19, 4.71, 3.62], [12.66, 5.85, 3.99], [9.07, 5.3, 5.63], [2.2, 7.53, 9.11], [1.69, 5.01, 13.44], [6.42, 14.08, 1.71], [6.73, 12.09, 12.72], [0.9, 8.8, 0.87], [0.24, 3.6, 5.84], [5.48, 3.45, 11.25], [4.29, 8.03, 2.49], [11.8, 1.46, 4.6], [3.11, 12.27, 11.0], [11.03, 13.07, 8.75], [3.26, 11.66, 3.6]]}}, "density": {"method": "The volume that VASP's r²SCAN+rVV10 gave after the learned potential's quench.", "known_error": "It was about 4% under the measured density in 32 chalcogenide glasses and films.", "g_per_cm3": 5.05}, "thermal_conductivity": {"method": "Calculated by the harmonic theory of Allen and Feldman, in r²SCAN+rVV10 without spin, by our plane-wave PAW DFT code. That relaxed the cell's atoms again at its volume, to 0.003 eV/Å, and found its force constants by perturbation theory, at 300 eV and Γ. They were interpolated to 4×4×4 wavevectors. The long-ranged forces of the Born charges are left out in this cell, where the filled and empty levels at that k-point, which may be a defect's, lie within 0.5 eV, and the levels there are smeared by 0.05 eV. A mode's diffusivity sums its couplings to the others by the heat flux, and we gave that sum's delta function a Gaussian's standard deviation of 0.37 meV, which is four spacings of the lower half of the modes. The modes have Bose–Einstein statistics, and the structure is frozen at every temperature. Anharmonicity, the long free paths of sound waves, any electrons' heat and a film's interfaces are left out.", "known_error": "It usually reads low, and it failed its check on changes. For about 35 chalcogenide glasses and films at room temperature, it gave a median of about 0.75 of the measured value, and 0.6 to 1.15 for eight in ten. Most bulk selenides read about 0.7, as did Ge₂Sb₂Te₅, the best-measured film, while one laboratory's films and two Te-rich glasses mostly read high. It followed the changes among bulk Ge–Ga–Se glasses, but among like tellurides it did worse than assuming none. Other temperatures are unchecked, and many such glasses soften or crystallise below 600 K.", "at_300_k_w_per_m_k": 0.153, "along_x_y_and_z_at_300_k_w_per_m_k": [0.144, 0.155, 0.159], "by_temperature_w_per_m_k": {"100 K": 0.141, "150 K": 0.148, "200 K": 0.151, "250 K": 0.152, "300 K": 0.153, "400 K": 0.154, "500 K": 0.154, "600 K": 0.154}}, "run_times": ["r²SCAN+rVV10 relaxation, perturbation theory and Allen–Feldman sums in our DFT code (100 atoms): 1,020 s on 16 vCPUs (AMD EPYC)."]}